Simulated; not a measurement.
{"formula": "CaLaCoO4", "space_group": "I4mm", "property": "Bader charges", "method": {"name": "r²SCAN+U (U = 2.3 eV on Co), with Bader's analysis of the density", "program": "our DFT code", "known_error": "In our tests on over 100 crystals, our DFT code's and VASP's mean charges of an element differed by 0.01 e in the median, and by about 0.3 e at most, in perchlorates, where our DFT code's match a calculation with all the electrons."}, "notes": ["Sites are numbered by element in the order of the structure's list, and are given only where an element's atoms differ by 0.05 e or more.", "A Bader charge is not an oxidation state: in a salt it's usually smaller, and in an alloy it also counts how the atoms share the space.", "Our own script averages the atoms' charges, and gives any maximum of the density on a bond between two like atoms of a non-metal or metalloid to those atoms.", "The remaining notes are on the crystal's structure and ground state.", "In a compound of low-spin Fe, Co or Ni without moments, the gap in r²SCAN+U can be too wide as well as too narrow."], "structure": {"cell": {"a": 3.758, "c": 12.005}, "sites": [["Ca", "2a", 0, 0, 0], ["La", "2a", 0, 0, 0.2791], ["Co", "2a", 0, 0, 0.6307], ["O", "2a", 0, 0, 0.4728], ["O", "2a", 0, 0, 0.8031], ["O", "4b", 0, 0.5, 0.1372]], "relaxed_in": "r²SCAN+U (U = 2.3 eV on Co)", "starting_structure": "a calculated one from the Alexandria database"}, "values": {"mean_charges_e": {"Ca": 1.59, "La": 2.1, "Co": 1.51, "O": -1.3}, "charges_of_unlike_sites_e": {"O1": -1.32, "O2": -1.36, "O3": -1.26}, "mean_basin_volumes_Å3": {"Ca": 11.7, "La": 17.3, "Co": 6.9, "O": 12.2}}, "ground_state": {"method": "r²SCAN+U", "program": "our DFT code", "energy_above_hull_meV_per_atom": 27, "magnetic_order": "none"}, "run_times": {"this_property": ["Our DFT code, r²SCAN+U single point with Bader charges (7 atoms, 512 k-points): 20 s on 4 vCPUs (AMD EPYC)."]}}